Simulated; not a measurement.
{"formula": "LiSbS2", "space_group": "C2/c", "property": "effective masses", "method": {"name": "r²SCAN without spin–orbit coupling or phonons, as the bare bands' conductivity masses, averaged over each edge's carriers at 300 K", "program": "The DFT code and BoltzTraP2 26.3.1", "known_error": "In our tests against HSE06 with spin–orbit coupling, r²SCAN's mean masses were 8% off for the electrons of 12 semiconductors and 13% off for the holes of nine, which were mostly too light."}, "notes": ["A carrier's mass is the harmonic mean over directions.", "The distance to the next band is the least at one k-point, among the states within 0.1 eV of the edge.", "Coordinates of k are in the reciprocal axes of the conventional cell.", "The remaining notes are on the crystal's structure and ground state.", "A real form can lie above another if it is made at high pressure or temperature. DFT can also misrank two forms, as r²SCAN puts rutile above anatase, and hcp Co above bcc."], "caution": "Some of these results are doubtful; see the notes after them.", "values": {"electron_mass_mₑ": 0.28, "electron_masses_by_direction_mₑ": {"at 3° from a": 0.14, "along b": 0.3, "at 3° from the normal to the ab plane": 2.4}, "electron_density_of_states_mass_mₑ": 1.1, "effective_density_of_conduction_states_at_300_K_per_cm3": 2.9e+19, "conduction_bottom_at": "near k = (0.95, 0, −0.41)", "distance_to_the_next_conduction_band_eV": 0.0, "hole_mass_mₑ": 0.26, "hole_masses_by_direction_mₑ": {"at 6° from a": 0.17, "along b": 0.25, "at 6° from the normal to the ab plane": 0.65}, "hole_density_of_states_mass_mₑ": 0.28, "effective_density_of_valence_states_at_300_K_per_cm3": 3.8e+18, "valence_top_at": "zone-boundary point k = (0, 1, 0)", "distance_to_the_next_valence_band_eV": 0.93}, "structure": {"cell": {"a": 7.962, "b": 7.979, "c": 6.721, "beta": 126.03}, "sites": [["Li", "4e", 0, 0.1262, 0.25], ["Sb", "4e", 0, 0.6441, 0.25], ["S", "8f", 0.2288, 0.1531, 0.7422]], "relaxed_in": "r²SCAN", "starting_structure": "a calculated one from the Materials Project"}, "ground_state": {"method": "r²SCAN", "program": "dft", "energy_above_hull_meV_per_atom": 15, "magnetic_order": "none"}, "notes_on_the_results": {"notes": ["The interpolation failed our checks on a uniform k-mesh of 288 points, so these masses are from one of 864, with any finer points near the band edges.", "A check of the slopes at some points suggests that the interpolation makes the electrons about 7% too light.", "The remaining notes are on the crystal's structure and ground state.", "The crystal lies 15 meV per atom above another structure of this formula, one from our own calculations in space group Pnma.", "Without spin–orbit coupling, a narrow gap in r²SCAN of a compound of Sb, Te, Hg or Tl can be too wide as well as too narrow."]}, "run_times": {"this_property": ["r²SCAN single point with band energies, 3 runs (8 atoms, 128 k-points): from 7 s (bands at 1 k-point) to 19 s (bands at 89 k-points) on 4 vCPUs (AMD EPYC), summing to 36 s.", "r²SCAN single point with band energies, 9 runs (8 atoms, 128 k-points): from 7 s (bands at 320 k-points) to 14 s (bands at 744 k-points) on 16 vCPUs (AMD EPYC), summing to 85 s.", "BoltzTraP2, band interpolation and Boltzmann transport (8 atoms, 3 bands, 596 irreducible k-points): 5 s on 4 vCPUs (AMD EPYC).", "BoltzTraP2, band interpolation and Boltzmann transport (8 atoms, 3 bands, 1,717 irreducible k-points): 22 s on 32 vCPUs (Intel Xeon).", "Together these used 37 vCPU-minutes."]}}